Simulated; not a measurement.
{"formula": "ScZrSb", "space_group": "I4/mmm", "property": "electric field gradients and quadrupole couplings", "method": {"name": "r²SCAN", "program": "dft", "known_error": "In our tests on 74 crystals, 83 quadrupole couplings of various elements lay typically 10% from the measured ones, and within 25% four times in five, though small ones can be far off."}, "notes": ["The gradients are for atoms at rest. Vzz is the tensor's principal value of largest size. A coupling is the size of eQVzz/h, for the isotope's tabulated quadrupole moment Q (Stone, IAEA, INDC(NDS)-0833, 2021).", "Spin–orbit coupling is left out, which can move the gradients at and beside Sb. In our tests it moved some heavy elements' by next to nothing, and Bi's in Bi₂Se₃ by over half."], "caution": "Some of these results are doubtful; see the notes after them.", "values": {"sites": {"Sc": {"Vzz_1e21_V_per_m2": -2.92, "asymmetry": 0.0, "isotope": "45Sc", "quadrupole_coupling_size_MHz": 15.5, "highest_NQR_line_MHz": 3.33}, "Zr": {"Vzz_1e21_V_per_m2": 2.27, "asymmetry": 0.34, "isotope": "91Zr", "quadrupole_coupling_size_MHz": 9.64, "highest_NQR_line_MHz": 2.83}, "Sb": {"Vzz_1e21_V_per_m2": -0.46, "asymmetry": 0.0, "Vzz_axis": "along c (towards a neighbouring Sc)", "isotope": "121Sb", "quadrupole_coupling_size_MHz": 6.1, "highest_NQR_line_MHz": 1.83}}}, "structure": {"cell": {"a": 4.169, "c": 15.924}, "sites": [["Sc", "4e", 0, 0, 0.174], ["Zr", "4c", 0, 0.5, 0], ["Sb", "4e", 0, 0, 0.3588]], "relaxed_in": "r²SCAN", "starting_structure": "a calculated one from the Alexandria database"}, "ground_state": {"method": "r²SCAN", "program": "dft", "energy_above_hull_meV_per_atom": 7, "magnetic_order": "none"}, "notes_on_the_results": {"notes": ["By Löwdin's projections, Sb's p orbital along the axis of Vzz holds 1.33 electrons, and the two across it 1.32 each on average. These counts move charge from anions to cations, so they compare only between sites with like neighbours, and to about 0.03 electron. In our tests an imbalance of under 0.2 electron followed the gradient poorly.", "At Sc and Zr, a coarser mesh of k-points may change the gradient by up to a quarter, or by 0.04 × 10²¹ V/m² where it is small.", "The remaining notes are on the crystal's structure and ground state.", "The crystal lies 7 meV per atom above another structure of this formula, one from our own calculations in space group P4/nmm."]}, "run_times": {"this_property": ["r²SCAN single point with electric field gradients (6 atoms, 3,087 k-points): 13 s on 16 vCPUs (AMD EPYC).", "r²SCAN single point with electric field gradients (6 atoms, 1,600 k-points): 20 s on 4 vCPUs (AMD EPYC).", "r²SCAN single point (6 atoms, 800 k-points): 15 s on 4 vCPUs (AMD EPYC).", "Together these used 5.8 vCPU-minutes."]}}